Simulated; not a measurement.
{"formula": "Ni3O4", "space_group": "Fd-3m", "property": "magnetic ordering temperature, exchange couplings and magnons", "method": {"name": "r²SCAN linear response, with a classical Monte Carlo", "program": "The DFT code and UppASD 6.0.2"}, "notes": ["The spins are turned slightly, with all the electrons free to relax, and the energy is mapped on E = −Σ J e·e over pairs of unit vectors, so a positive J favours parallel spins.", "The response leaves out the U with which the crystal was relaxed.", "The Curie–Weiss temperature is much rougher than an ordering temperature, and can have the wrong sign where couplings compete.", "A coupling's neighbours are the number of such pairs that an atom of its first site has, on average.", "An element's sites are numbered as they come in the structure.", "The remaining notes are on the crystal's structure and ground state.", "r²SCAN+U can choose the wrong magnetic order, or give one to a crystal that really has none."], "caution": "Some of these results are doubtful; see the notes after them.", "values": {"curie_temperature_K": 680, "mean_field_temperature_K": 852, "curie_weiss_temperature_K": -798, "model_keeps_the_order": true, "magnon_bandwidth_meV": 280, "mean_spins_with_what_they_induce_μB": {"Ni1": 2.43, "Ni2": 1.22}, "chief_couplings": [{"pair": "Ni2–Ni2", "distance_Å": 2.89, "neighbours": 6, "spins": "parallel", "J_meV": -1.2}, {"pair": "Ni2–Ni2", "distance_Å": 5.0, "neighbours": 12, "spins": "parallel", "J_meV": -1.1}, {"pair": "Ni2–Ni2", "distance_Å": 5.78, "neighbours": 12, "spins": "parallel", "J_meV": 2.6}, {"pair": "Ni1–Ni2", "distance_Å": 3.39, "neighbours": 12, "spins": "opposed", "J_meV": -24.9}, {"pair": "Ni1–Ni2", "distance_Å": 5.31, "neighbours": 4, "spins": "opposed", "J_meV": -1.0}, {"pair": "Ni1–Ni2", "distance_Å": 5.31, "neighbours": 12, "spins": "opposed", "J_meV": -0.6}, {"pair": "Ni1–Ni1", "distance_Å": 3.54, "neighbours": 4, "spins": "parallel", "J_meV": -0.12}, {"pair": "Ni1–Ni1", "distance_Å": 5.78, "neighbours": 12, "spins": "parallel", "J_meV": -1.1}]}, "structure": {"origin_choice": 2, "cell": {"a": 8.172}, "sites": [["Ni", "8a", 0.125, 0.125, 0.125], ["Ni", "16d", 0.5, 0.5, 0.5], ["O", "32e", 0.2571, 0.2571, 0.2571]], "relaxed_in": "r²SCAN+U (U = 2.4 eV on Ni)", "starting_structure": "a guess, made by putting other elements into another crystal's structure, and relaxing or resizing it with learned potentials"}, "ground_state": {"method": "r²SCAN+U", "program": "dft", "energy_above_hull_meV_per_atom": 51, "magnetic_order": "ferrimagnetic"}, "notes_on_the_results": {"notes": ["An oxide or a halide without a gap is often a false metal, whose couplings can be far from the real crystal's.", "In this calculation it is a metal. The moment on O (0.13 μB) counts as induced, and not as a spin. Induced moments are by Hirshfeld's partitioning.", "All of one atom's couplings add up to: Ni1 +310, Ni2 +157 meV. In such a sum each counts as positive where it favours this order. The model fades them out between 12 and 24 Å, and each sum is of the faded ones, though the chief couplings are given whole. In the model, parallel spins lie 207 meV per spin above this order, with the structure held.", "In the model this order is stable against every small turn, so no spiral, canting or other order lies lower.", "The magnons are from linear spin-wave theory without anisotropy, and long waves travel at 81 km/s. The higher magnons would be broadened by the electrons' spin flips.", "The response is on a k-mesh of 729 points, with a smearing of 0.1 eV.", "A metal's distant couplings converge slowly. In our test on 142 metals of up to 16 atoms, by the force theorem, a k-mesh 1.5 times as fine, with the couplings faded out by 36 Å, changed the mean-field temperature by a median 1%. It changed those stiffnesses and magnon speeds that we would give as values by a median 3%, and one in ten by over 14%, and it reversed the order's stability against small turns in 9 of the metals.", "The remaining notes are on the crystal's structure and ground state.", "The crystal's relaxation began in space group I4_1/amd with 14 atoms in the primitive cell, and ended within 0.03 Å of the higher symmetry of space group Fd-3m.", "The Ni ions lie on a symmetry axis and, by a rough count from the net moment, may have their d level partly filled, and no run started from a Jahn–Teller distortion that alternates from ion to ion. So r²SCAN+U could have missed a gap that needs such a distortion, or an order of the orbitals or charges.", "The crystal comes out as a metal with its U, which suits insulators: a U favours moments, and an order of charges or orbitals that would open a gap can be missed."]}, "run_times": {"this_property": ["r²SCAN single point (14 atoms, 5×5×5 k-mesh, spin-polarised, light settings): 10 s on 4 vCPUs (AMD EPYC).", "r²SCAN single point with exchange couplings (14 atoms, 9×9×9 k-mesh, spin-polarised): 7.1 min on 8 vCPUs (Intel Xeon).", "UppASD, classical Heisenberg Monte Carlo temperature scan with the model's ground state and spin waves (6 spins and 7,736 couplings per cell, supercells of some thousands of spins): 6.1 min on 4 vCPUs (Intel Xeon).", "Together these used 82 vCPU-minutes."]}}